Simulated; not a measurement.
{"formula": "SrScPO", "space_group": "Pmc2_1", "property": "spin–orbit splittings at the band edges", "method": {"name": "r²SCAN with spin–orbit coupling", "program": "dft", "known_error": "In our tests on 11 semiconductors with no atom heavier than tellurium, r²SCAN's split-off energies were typically 5% under the measured ones (in Carrier and Wei, arXiv:cond-mat/0403409), while its gaps are usually too narrow, and its spin splittings have had only one test against measurement (Sakano et al., arXiv:1205.3005)."}, "notes": ["The bands, and so the gap, were made self-consistent with spin–orbit coupling, with no atom moved.", "Coordinates of k are in the reciprocal axes of the conventional cell.", "The remaining notes are on the crystal's structure and ground state.", "The gap in r²SCAN is typically 20 to 30% too narrow, by our tests."], "values": {"r²SCAN_gap_without_the_coupling_eV": 1.7, "r²SCAN_gap_with_the_coupling_eV": 1.7, "valence_top_at": "zone-boundary point k = (0.5, 0, 0)", "conduction_bottom_at": "zone-boundary point k = (0.5, 0.5, 0)", "valence_spin_splitting_meV": 0, "valence_spin_splitting_coefficient_α_eV_Å": 0.09, "conduction_spin_splitting_meV": 0, "conduction_spin_splitting_coefficient_α_eV_Å": "under 0.05"}, "structure": {"cell": {"a": 4.506, "b": 6.892, "c": 6.12}, "sites": [["Sr", "2a", 0, 0.2145, 0], ["Sc", "2b", 0.5, 0.3797, 0.4102], ["P", "2a", 0, 0.231, 0.5066], ["O", "2b", 0.5, 0.3726, 0.0792]], "relaxed_in": "r²SCAN", "starting_structure": "a calculated one from the Open Quantum Materials Database"}, "ground_state": {"method": "r²SCAN", "program": "dft", "energy_above_hull_meV_per_atom": 105, "magnetic_order": "none"}, "notes_on_the_results": {"notes": ["Without the coupling, neither edge is a threefold level that lies clear of the other bands, so no split-off energy is given.", "Spins at the valence edge: the band's two branches lie within 1 meV of each other. Near the zone-boundary point k = (0.5, 0, 0) they part by 2αk, with a linear coefficient α of 0.09 eV Å along [0 1 0] and next to nothing across it. The spins keep mostly to one axis, along [1 0 0]. Their component along it makes up 100% of their squared length, with each direction of k weighted by its splitting squared. Rashba's pattern makes up 45% of the spins' squared length, with the same weights.", "Spins at the conduction edge: the band's two branches lie within 1 meV of each other. Near the zone-boundary point k = (0.5, 0.5, 0) they have no splitting that is linear in k, or one with a coefficient under 0.05 eV Å. The fit gives about 0.018, which is too small to be resolved here."]}, "run_times": {"this_property": ["r²SCAN+SOC single point with band energies (8 atoms, 48 k-points, with a search for the band edges over many further k-points): 26 s on 16 vCPUs (AMD EPYC)."]}}